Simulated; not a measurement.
{"formula": "La2FePtSi4", "space_group": "Amm2", "property": "Bader charges", "method": {"name": "r²SCAN, with Bader's analysis of the density", "program": "our DFT code", "known_error": "In our tests on over 100 crystals, our DFT code's and VASP's mean charges of an element differed by 0.01 e in the median, and by about 0.3 e at most, in perchlorates, where our DFT code's match a calculation with all the electrons."}, "notes": ["Sites are numbered by element in the order of the structure's list, and are given only where an element's atoms differ by 0.05 e or more.", "A Bader charge is not an oxidation state: in a salt it's usually smaller, and in an alloy it also counts how the atoms share the space.", "Our own script averages the atoms' charges, and gives any maximum of the density on a bond between two like atoms of a non-metal or metalloid to those atoms.", "Electrons between the atoms, as in an electride, count as an atom's unless the density has a maximum there.", "The values leave out spin–orbit coupling.", "The remaining notes are on the crystal's structure and ground state.", "r²SCAN puts the magnetic metals Cr, Fe and Co too low in energy beside many of their compounds, so one that has been made can seem unstable, most of all where that element is among its competing phases.", "r²SCAN can give a metal moments that are too large, or that the real one lacks, and can choose the wrong order."], "values": {"mean_charges_e": {"La": 1.48, "Fe": 0.06, "Pt": -1.64, "Si": -0.34}, "charges_of_unlike_sites_e": {"Si1": -0.81, "Si2": 0.14, "Si3": 0.09, "Si4": -0.79}, "mean_basin_volumes_Å3": {"La": 21.2, "Fe": 13.7, "Pt": 22.9, "Si": 18.4}}, "structure": {"cell": {"a": 4.167, "b": 4.296, "c": 17.055}, "sites": [["La", "2a", 0, 0, 0], ["La", "2b", 0.5, 0, 0.2063], ["Fe", "2a", 0, 0, 0.3521], ["Pt", "2b", 0.5, 0, 0.8536], ["Si", "2a", 0, 0, 0.6382], ["Si", "2a", 0, 0, 0.7836], ["Si", "2b", 0.5, 0, 0.4208], ["Si", "2b", 0.5, 0, 0.5661]], "relaxed_in": "r²SCAN", "starting_structure": "a calculated one from the Open Quantum Materials Database"}, "ground_state": {"method": "r²SCAN", "program": "our DFT code", "energy_above_hull_meV_per_atom": 88, "magnetic_order": "antiferromagnetic"}, "run_times": {"this_property": ["Our DFT code, r²SCAN single point with Bader charges (16 atoms, 288 k-points, spin-polarised): 4.4 min on 16 vCPUs (Intel Xeon)."]}}